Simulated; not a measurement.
{"formula": "Sc3Ru4Sn", "space_group": "R-3m", "property": "electric field gradients and quadrupole couplings", "method": {"name": "r²SCAN", "program": "dft", "known_error": "In our tests on 74 crystals, 83 quadrupole couplings of various elements lay typically 10% from the measured ones, and within 25% four times in five, though small ones can be far off."}, "notes": ["The gradients are for atoms at rest. Vzz is the tensor's principal value of largest size. A coupling is the size of eQVzz/h, for the isotope's tabulated quadrupole moment Q (Stone, IAEA, INDC(NDS)-0833, 2021). A site's number counts its element's sites in the structure's order.", "Spin–orbit coupling is left out, which can move the gradients at and beside Sn. In our tests it moved some heavy elements' by next to nothing, and Bi's in Bi₂Se₃ by over half."], "caution": "Some of these results are doubtful; see the notes after them.", "values": {"sites": {"Sc1": {"Vzz_1e21_V_per_m2": 0.33, "asymmetry": 0.0, "Vzz_axis": "along c (towards a neighbouring Ru)", "isotope": "45Sc", "quadrupole_coupling_size_MHz": 1.76, "highest_NQR_line_MHz": 0.378}, "Sc2": {"Vzz_1e21_V_per_m2": -0.22, "asymmetry": 0.0, "Vzz_axis": "along c (towards a neighbouring Ru)", "isotope": "45Sc", "quadrupole_coupling_size_MHz": 1.15, "highest_NQR_line_MHz": 0.247}, "Ru1": {"Vzz_1e21_V_per_m2": 5.08, "asymmetry": 0.0, "isotope": "101Ru", "quadrupole_coupling_size_MHz": 56.5, "highest_NQR_line_MHz": 17.0}, "Ru2": {"Vzz_1e21_V_per_m2": -4.02, "asymmetry": 0.0, "isotope": "101Ru", "quadrupole_coupling_size_MHz": 44.7, "highest_NQR_line_MHz": 13.4}, "Sn": {"Vzz_1e21_V_per_m2": -2.01, "asymmetry": 0.0}}}, "structure": {"cell": {"a": 4.519, "c": 22.086}, "sites": [["Sc", "3a", 0, 0, 0], ["Sc", "6c", 0, 0, 0.2486], ["Ru", "6c", 0, 0, 0.1255], ["Ru", "6c", 0, 0, 0.3762], ["Sn", "3b", 0, 0, 0.5]], "relaxed_in": "r²SCAN", "starting_structure": "a calculated one from the Alexandria database"}, "ground_state": {"method": "r²SCAN", "program": "dft", "energy_above_hull_meV_per_atom": 9, "magnetic_order": "none"}, "notes_on_the_results": {"notes": ["At Ru1, Ru2 and Sn, a coarser mesh of k-points may change the gradient by up to a quarter, or by 0.04 × 10²¹ V/m² where it is small."]}, "run_times": {"this_property": ["r²SCAN single point with electric field gradients (8 atoms, 2,916 k-points): 12 s on 16 vCPUs (AMD EPYC).", "r²SCAN single point with electric field gradients (8 atoms, 1,372 k-points): 23 s on 4 vCPUs (AMD EPYC).", "Together these used 4.7 vCPU-minutes."]}}